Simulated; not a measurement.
{"material": "amorphous Ta₂O₅", "defect": "Gd in place of Ta", "method": "These results are calculated by density functional theory, in the hybrid HSE06 unless a key names another functional. The film is modelled by 6 periodic cells, with no surface, which were chosen from 8 for a low energy and a wide gap. First the learned potential PET-MAD-S 1.6 quenched them from the melt at about 70 K/ps, with springs to keep hot anions from pairing. r²SCAN then aged each by keeping whichever of over 100 local disturbances lowered it, and r²SCAN+rVV10 relaxed it to zero stress. Plain r²SCAN then relaxed its atoms once more. Each site is a random Ta atom of a cell. The film only relaxes about the defect, and isn't melted or annealed with it, so an impurity that was there during growth may be bonded otherwise. Our plane-wave PAW DFT code relaxed each charge at fixed volume and spin, first in r²SCAN (500 eV) from distorted starts and from the neighbouring charges' structures, and then in HSE06 (450 eV) from the best of those, at Γ. Spin–orbit coupling and zero-point motion are left out. Charged cells have Kumagai and Oba's correction, and vertical levels that of Gake et al., both in our own code, with the film's dielectric constants from perturbation theory in r²SCAN, at Γ in one to three of its cells.", "known_error": "In our tests, mostly on vacancies, H and main-group guests in oxides and nitrides, a site's thermodynamic level in HSE06 moved by 0.05 eV in VASP at the same structures (root mean square), by 0.2 in a cell four times as large, and by 0.2 with 60% more starts, which moved a mean of six sites by 0.1. Most hardly moved, and a few by 1 eV or more. Those starts moved HSE06's vertical levels by 0.4 eV, and formation energies in both HSE06 and r²SCAN by 0.2, apart from two sites in Si₃N₄. Where we compared them, HSE06's gaps of such cells lay from about 1.5 eV under measured ones (SiO₂ and AlN) to about 1 over (Nb₂O₅), so whether a level near an edge is in a real film's gap isn't settled.", "check_against_measurements": "In HSE06, eleven vertical levels in amorphous oxides were 0.9 eV from measured absorption, photoemission and detrapping energies (root mean square), which misses our bar of 0.6, though an absorption also has the attraction that these leave out. The error in a change was 1.2 eV, against 2.1 for predicting none. HSE06's thermodynamic levels in two silicate glasses failed against redox potentials in melts: under 80% of pairs were in order, and changes were worse than predicting none. A melt compensates each charge and these cells don't, and the errors follow the defect's charge, by about 1 eV for each unit.", "warnings": ["Where a relaxed state has an unpaired hole on the film's anions, its spin was only tried parallel to the 4f shell's."], "definitions": "A level is the Fermi level at which two relaxed charges are equal in energy, whatever barrier lies between them. A vertical level keeps the atoms of its first charge, and has no attraction between electron and hole. Each method's edges are its own highest filled and lowest empty levels of the same cell with nothing added. They can be tail states, and they and the film's own traps can lie on the miscoordinated atoms that a fast quench leaves. U is the level at which a charge gains an electron less that at which it loses one. It is given only at sites where every carrier is on or beside the defect, and the spin on the Gd changes in both steps with no bond between anions made or broken, so its mean needn't be the difference of the mean levels. A carrier counts as spread if under about half of it lies in a sphere of 15 atoms' volume. So small a cell can't hold a shallow, hydrogen-like state. A state with no unpaired electron is spin-restricted. Each method has its own state of each charge, which is the lowest that it found, except that one with a spread carrier has to be 0.7 eV lower to count, and one with a carrier trapped elsewhere 0.5 eV. Charges that weren't tried can be lower, as the film itself can trap further carriers. A bond is any contact within 0.45 Å of the covalent radii's sum that no third atom bridges at over 80°. Formation energies have the Fermi level at the method's own valence edge, and exchange atoms with hcp Gd and bcc Ta. They leave out what the glass itself gained, where undoing the defect shows a gain. If the Gd held all the change, its formal valence would be the charge plus 5. An atom's spin or share is that in its Voronoi cell.", "charges_tried": ["0", "−1", "−2"], "site": "5 of 6", "place_angstrom": [2.57, 3.99, 7.44], "bonds_of_the_Ta_that_was_there_in_r2scan": "O at 1.85, O at 1.89, O at 1.91, O at 1.95, O at 1.97 Å", "the_host_cells_atoms_by_number_of_bonds_in_r2scan": {"O": {"2": 46, "3": 28, "4": 1}, "Ta": {"5": 4, "6": 22, "7": 4}}, "structure_before_relaxing_made_from_the_r2scan_host": {"lattice_angstrom": [[11.188, -0.169, 0.145], [-0.169, 11.082, -0.002], [0.145, -0.003, 11.201]], "positions_angstrom": {"O1": [6.1, 0.51, 3.44], "O2": [3.11, 2.19, 7.35], "O3": [4.38, 4.87, 0.02], "O4": [6.13, 5.09, 5.58], "O5": [0.82, 10.47, 2.0], "O6": [4.6, 9.61, 4.82], "O7": [9.09, 10.78, 1.97], "O8": [0.57, 0.98, 8.39], "O9": [0.73, 4.13, 7.54], "O10": [9.71, 7.68, 3.4], "O11": [3.5, 2.63, 1.59], "O12": [9.59, 8.35, 9.29], "O13": [4.01, 9.97, 1.25], "O14": [8.76, 10.92, 9.41], "O15": [4.6, 9.09, 10.07], "O16": [3.33, 5.51, 2.93], "O17": [3.1, 0.1, 9.02], "O18": [5.71, 1.5, 1.23], "O19": [4.59, 2.23, 10.13], "O20": [6.05, 4.83, 8.09], "O21": [6.39, 0.8, 9.21], "O22": [9.71, 0.14, 6.88], "O23": [9.81, 6.3, 5.38], "O24": [10.11, 3.0, 6.06], "O25": [3.86, 6.84, 5.2], "O26": [0.37, 4.98, 4.87], "O27": [10.15, 3.55, 3.37], "O28": [6.95, 10.17, 12.5], "O29": [2.79, 3.98, 9.33], "O30": [-0.03, 6.55, 7.56], "O31": [8.14, 2.35, 8.05], "O32": [9.14, 8.61, 0.85], "O33": [0.93, 9.66, 8.52], "O34": [7.57, 3.11, 5.21], "O35": [7.09, 9.66, 7.77], "O36": [0.01, 6.6, 10.35], "O37": [0.49, 1.55, 3.14], "O38": [0.89, 6.17, 2.88], "O39": [8.79, 1.08, 3.94], "O40": [1.52, 7.44, 5.15], "O41": [5.89, 5.18, 2.36], "O42": [2.36, 9.25, 3.44], "O43": [8.45, 7.59, 7.0], "O44": [1.82, 1.86, 10.88], "O45": [2.09, 7.64, 9.39], "O46": [1.74, 10.23, 5.74], "O47": [2.69, 7.3, 1.06], "O48": [7.92, 6.28, 9.79], "O49": [4.79, 10.83, 7.16], "O50": [7.19, 0.45, 6.14], "O51": [6.9, 3.79, 10.48], "O52": [0.43, 8.21, 1.3], "O53": [1.65, 4.66, 0.56], "O54": [2.71, 4.32, 5.5], "O55": [5.72, 6.98, 11.16], "O56": [10.16, 5.57, 1.59], "O57": [7.99, 1.14, 0.3], "O58": [3.09, 0.8, 3.71], "O59": [7.5, 2.82, 2.52], "O60": [0.53, 1.07, 5.44], "O61": [8.24, 5.35, 3.58], "O62": [7.25, 9.03, 10.39], "O63": [5.06, 3.07, 3.88], "O64": [3.33, 8.65, 7.23], "O65": [7.87, 9.23, 5.02], "O66": [10.68, -0.37, -0.19], "O67": [5.18, 7.85, 2.11], "O68": [5.91, 7.12, 8.54], "O69": [3.61, 5.64, 7.52], "O70": [5.64, 2.48, 7.24], "O71": [10.62, 9.77, 4.23], "O72": [2.04, 9.85, 10.88], "O73": [10.64, 8.9, 6.71], "O74": [8.71, 4.79, 7.34], "O75": [5.92, 7.94, 6.22], "Ta76": [8.67, 10.23, 11.2], "Ta77": [4.54, 1.67, 2.87], "Ta78": [6.48, 2.0, 10.72], "Ta79": [6.83, 4.14, 3.71], "Ta80": [2.9, 3.38, -0.1], "Ta81": [3.0, 8.69, 5.35], "Ta82": [1.21, 0.3, 10.06], "Ta83": [7.77, 7.99, 8.67], "Ta84": [10.18, 5.46, 3.55], "Ta85": [0.65, 6.26, 0.85], "Ta86": [8.11, 0.46, 7.83], "Ta87": [3.06, 9.19, 9.05], "Ta88": [5.53, 8.94, 0.55], "Ta89": [11.35, 10.69, 7.07], "Ta90": [5.21, 6.3, 6.72], "Ta91": [6.24, 5.57, 9.9], "Ta92": [4.51, 6.12, 1.58], "Ta93": [7.18, 3.6, 6.96], "Ta94": [10.26, 9.18, 2.29], "Ta95": [4.57, 1.22, 8.19], "Ta96": [10.3, 2.02, 4.45], "Ta97": [7.61, 0.88, 2.38], "Ta98": [10.47, 4.8, 6.7], "Ta99": [0.14, 7.77, 8.89], "Ta100": [9.44, 8.26, 5.37], "Ta101": [1.36, 0.01, 3.9], "Ta102": [2.2, 5.79, 4.43], "Ta103": [6.16, 9.85, 5.91], "Ta104": [2.3, 9.15, 1.49], "Gd105": [2.57, 3.99, 7.44]}}, "gap_in_hse06_ev": 4.89, "gap_in_r2scan_ev": 3.77, "levels": [{"charges": "0/−1", "above_valence_edge_in_hse06_ev": 2.71, "below_conduction_edge_in_hse06_ev": 2.18, "above_valence_edge_in_r2scan_ev": 1.75, "notes_on_hse06": ["Here the spin changes on the atoms beside the Gd, and hardly on the Gd itself."]}, {"charges": "−1/−2", "above_valence_edge_in_hse06_ev": 2.2, "below_conduction_edge_in_hse06_ev": 2.69, "above_valence_edge_in_r2scan_ev": 1.41, "notes_on_hse06": ["Here the spin changes on the atoms beside the Gd, and hardly on the Gd itself."]}, {"charges": "0/−2", "above_valence_edge_in_hse06_ev": 2.45, "below_conduction_edge_in_hse06_ev": 2.44, "above_valence_edge_in_r2scan_ev": 1.58}], "vertical_levels": [{"from_charge": "−1", "to_charge": "0", "above_valence_edge_in_hse06_ev": 0.0, "below_conduction_edge_in_hse06_ev": 4.88}, {"from_charge": "−1", "to_charge": "−2", "above_valence_edge_in_hse06_ev": 4.14, "below_conduction_edge_in_hse06_ev": 0.75}, {"from_charge": "−2", "to_charge": "−1", "above_valence_edge_in_hse06_ev": 0.63, "below_conduction_edge_in_hse06_ev": 4.26}], "states_in_hse06": [{"charge": "0", "unpaired_electrons": 7, "carriers": "on or beside the defect", "lowest_of_the_charges_tried_at_fermi_levels": "below 2.45 eV", "formation_energy_in_r2scan_ev": 1.24, "bonds_of_the_added_Gd": "O at 2.17, O at 2.18, O at 2.27, O at 2.40, O at 2.46, O at 2.50, O at 2.82 Å", "new_bonds_between_anions": ["O26–O54 at 1.45 Å"], "atoms_with_most_spin": [{"atom": "Gd105", "spin": 6.98}], "other_minima": [{"uncorrected_energy_over_this_in_hse06_ev": 0.2, "unpaired_electrons": 7}, {"uncorrected_energy_over_this_in_hse06_ev": 1.27, "unpaired_electrons": 7}], "unpaired_electrons_tried_in_either_method": [7, 9], "starts": {"HSE06": 3, "r²SCAN": 28}, "largest_force_ev_per_angstrom": 0.036, "relaxed_positions_of_atoms_that_moved_over_0.15_angstrom": {"O2": [3.21, 1.64, 7.13], "O6": [4.76, 9.57, 4.98], "O8": [0.69, 1.06, 8.32], "O9": [-0.04, 4.02, 8.22], "O12": [9.84, 8.27, 9.39], "O17": [3.15, 0.15, 9.3], "O20": [5.91, 4.8, 7.92], "O21": [6.54, 0.82, 9.27], "O23": [10.04, 6.27, 5.35], "O24": [10.16, 3.17, 6.03], "O25": [3.98, 7.0, 5.03], "O26": [0.88, 4.93, 5.69], "O27": [10.13, 3.76, 3.45], "O29": [2.85, 3.83, 9.2], "O30": [0.14, 6.56, 7.64], "O31": [8.21, 2.31, 7.93], "O32": [9.26, 8.71, 0.86], "O35": [7.22, 9.55, 7.91], "O36": [0.38, 6.74, 10.52], "O38": [0.79, 5.92, 3.1], "O39": [8.85, 1.23, 3.94], "O40": [1.59, 7.46, 4.98], "O42": [2.42, 9.45, 3.42], "O43": [8.66, 7.55, 7.05], "O45": [2.34, 7.76, 9.28], "O48": [7.32, 6.48, 9.36], "O49": [4.69, 10.44, 7.68], "O50": [7.01, 0.26, 6.33], "O51": [6.71, 3.88, 10.31], "O52": [0.47, 8.18, 1.63], "O54": [1.46, 3.88, 4.88], "O56": [10.13, 5.76, 1.55], "O61": [8.06, 5.5, 3.64], "O62": [7.36, 8.95, 10.5], "O64": [3.16, 8.6, 7.08], "O65": [7.85, 9.05, 5.14], "O68": [4.48, 6.44, 8.61], "O69": [3.28, 5.09, 6.3], "O72": [1.91, 9.79, 10.92], "O73": [10.8, 8.88, 6.7], "O74": [8.5, 4.84, 7.45], "O75": [5.87, 7.73, 6.71], "Ta80": [2.81, 3.35, -0.23], "Ta83": [8.1, 8.06, 8.79], "Ta84": [9.93, 5.63, 3.43], "Ta85": [0.78, 6.24, 1.08], "Ta87": [3.3, 9.36, 8.88], "Ta90": [4.91, 6.1, 6.7], "Ta91": [5.68, 5.56, 9.76], "Ta96": [10.35, 2.18, 4.43], "Ta98": [10.32, 4.78, 7.08], "Ta99": [0.48, 7.75, 8.96], "Ta100": [9.56, 8.17, 5.47], "Ta102": [2.38, 5.79, 4.6], "Ta103": [6.28, 9.54, 6.09], "Gd105": [1.92, 3.38, 7.29]}}, {"charge": "−1", "unpaired_electrons": 8, "carriers": "on or beside the defect", "formation_energy_in_r2scan_ev": 2.99, "correction_included_in_hse06_ev": 0.02, "bonds_of_the_added_Gd": "O at 2.18, O at 2.25, O at 2.29, O at 2.34, O at 2.39, O at 2.51, O at 2.89 Å", "atoms_with_most_spin": [{"atom": "Gd105", "spin": 6.97}, {"atom": "O54", "spin": 0.79, "from_the_added_atom_angstrom": 2.5, "bonds": "Ta at 2.01, Gd at 2.51 Å"}, {"atom": "O26", "spin": 0.22, "from_the_added_atom_angstrom": 2.4, "bonds": "Ta at 1.97, Ta at 1.99, Gd at 2.39 Å"}], "other_minima": [{"uncorrected_energy_over_this_in_hse06_ev": 0.91, "unpaired_electrons": 8}, {"uncorrected_energy_over_this_in_hse06_ev": 0.97, "unpaired_electrons": 8}], "unpaired_electrons_tried_in_either_method": [8], "starts": {"HSE06": 3, "r²SCAN": 15}, "largest_force_ev_per_angstrom": 0.031, "relaxed_positions_of_atoms_that_moved_over_0.15_angstrom": {"O2": [3.24, 1.56, 7.07], "O6": [4.75, 9.54, 4.97], "O8": [0.7, 1.04, 8.31], "O9": [0.07, 3.98, 8.2], "O10": [9.57, 7.74, 3.42], "O12": [9.83, 8.36, 9.39], "O17": [3.18, 0.13, 9.29], "O20": [5.99, 4.83, 7.92], "O21": [6.54, 0.81, 9.27], "O23": [10.02, 6.29, 5.32], "O25": [4.0, 6.96, 5.06], "O26": [0.87, 5.0, 5.77], "O27": [10.13, 3.71, 3.49], "O29": [2.84, 3.75, 9.12], "O30": [0.03, 6.6, 7.74], "O32": [9.27, 8.7, 0.84], "O35": [7.26, 9.57, 7.91], "O36": [0.34, 6.77, 10.58], "O38": [0.79, 5.87, 3.09], "O40": [1.6, 7.41, 4.98], "O42": [2.42, 9.42, 3.41], "O43": [8.65, 7.56, 7.04], "O45": [2.34, 7.74, 9.27], "O48": [7.38, 6.48, 9.39], "O49": [4.72, 10.41, 7.67], "O50": [7.0, 0.28, 6.33], "O51": [6.73, 3.86, 10.32], "O52": [0.48, 8.15, 1.66], "O54": [2.04, 3.68, 4.62], "O56": [10.13, 5.73, 1.57], "O61": [8.07, 5.46, 3.62], "O62": [7.36, 8.97, 10.49], "O64": [3.16, 8.59, 7.08], "O65": [7.83, 9.06, 5.14], "O68": [4.53, 6.44, 8.63], "O69": [3.32, 5.11, 6.4], "O72": [1.91, 9.77, 10.91], "O75": [5.89, 7.75, 6.74], "Ta80": [2.83, 3.36, -0.31], "Ta83": [8.11, 8.07, 8.77], "Ta84": [9.95, 5.59, 3.45], "Ta85": [0.8, 6.2, 1.11], "Ta87": [3.3, 9.34, 8.87], "Ta90": [4.95, 6.1, 6.71], "Ta91": [5.73, 5.56, 9.77], "Ta98": [10.46, 4.76, 7.06], "Ta99": [0.46, 7.77, 9.03], "Ta102": [2.38, 5.66, 4.66], "Ta103": [6.24, 9.56, 6.1], "Gd105": [1.97, 3.33, 7.1]}}, {"charge": "−2", "unpaired_electrons": 7, "carriers": "on or beside the defect", "lowest_of_the_charges_tried_at_fermi_levels": "above 2.45 eV", "formation_energy_in_r2scan_ev": 4.4, "correction_included_in_hse06_ev": 0.15, "bonds_of_the_added_Gd": "O at 2.19, O at 2.29, O at 2.31, O at 2.31, O at 2.39, O at 2.40, O at 2.96, O at 3.03 Å", "atoms_with_most_spin": [{"atom": "Gd105", "spin": 6.98}], "unpaired_electrons_tried_in_either_method": [7], "starts": {"HSE06": 2, "r²SCAN": 18}, "largest_force_ev_per_angstrom": 0.015, "relaxed_positions_of_atoms_that_moved_over_0.15_angstrom": {"O2": [3.22, 1.52, 7.09], "O6": [4.76, 9.49, 4.96], "O9": [0.1, 3.94, 8.22], "O10": [9.55, 7.74, 3.42], "O11": [3.49, 2.64, 1.44], "O12": [9.83, 8.42, 9.41], "O17": [3.19, 0.09, 9.31], "O20": [5.97, 4.82, 7.93], "O23": [9.99, 6.31, 5.33], "O25": [4.02, 6.89, 5.03], "O26": [0.78, 5.05, 5.82], "O27": [10.1, 3.69, 3.55], "O29": [2.83, 3.73, 9.09], "O30": [-0.07, 6.58, 7.87], "O32": [9.31, 8.7, 0.84], "O33": [1.07, 9.72, 8.5], "O35": [7.25, 9.57, 7.93], "O36": [0.34, 6.82, 10.66], "O38": [0.8, 5.77, 3.13], "O40": [1.6, 7.38, 4.99], "O42": [2.43, 9.4, 3.41], "O43": [8.65, 7.56, 7.06], "O45": [2.33, 7.71, 9.27], "O48": [7.42, 6.47, 9.39], "O49": [4.72, 10.39, 7.65], "O50": [6.99, 0.27, 6.34], "O51": [6.75, 3.85, 10.32], "O52": [0.5, 8.13, 1.76], "O54": [2.44, 3.67, 4.68], "O56": [10.15, 5.72, 1.61], "O61": [8.07, 5.46, 3.62], "O62": [7.36, 8.97, 10.5], "O64": [3.19, 8.53, 7.07], "O65": [7.81, 9.05, 5.15], "O66": [10.66, -0.22, -0.19], "O68": [4.57, 6.49, 8.66], "O69": [3.25, 5.2, 6.56], "O72": [1.85, 9.74, 10.93], "O74": [8.56, 4.81, 7.32], "O75": [5.89, 7.74, 6.75], "Ta77": [4.47, 1.77, 2.75], "Ta80": [2.83, 3.36, -0.34], "Ta81": [2.97, 8.59, 5.2], "Ta83": [8.12, 8.08, 8.77], "Ta84": [9.94, 5.57, 3.49], "Ta85": [0.83, 6.19, 1.17], "Ta87": [3.3, 9.3, 8.83], "Ta90": [4.92, 6.1, 6.72], "Ta91": [5.76, 5.57, 9.77], "Ta98": [10.48, 4.74, 7.11], "Ta99": [0.45, 7.78, 9.09], "Ta102": [2.37, 5.48, 4.65], "Ta103": [6.2, 9.55, 6.11], "Gd105": [1.97, 3.33, 7.01]}}]}